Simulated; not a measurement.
{"formula": "CoCrWO6", "space_group": "P4_2nm", "property": "band gap and magnetic moments under pressure", "method": {"name": "r²SCAN+U (U = 2.3 eV on Co, 1 eV on Cr and 3 eV on W), from cells of slightly less and more volume with the shape and atoms relaxed, at 0 K", "program": "dft", "known_error": "In our tests of r²SCAN on nine mostly stiff crystals without moments, the gap's dE/d ln V was on average 1.0 eV from the measured one and its dE/dP 7 meV per GPa, though a soft crystal's error per GPa can be many times that, and those tests say nothing of a magnet's slopes."}, "notes": ["The slopes leave out spin–orbit coupling, which can change them.", "The remaining notes are on the crystal's structure and ground state.", "In our tests on oxides, the gap in r²SCAN with a U missed measured ones by 0.5 eV on average, and was about as often too wide as too narrow.", "r²SCAN+U can choose the wrong magnetic order, or give one to a crystal that really has none."], "caution": "Some of these results are doubtful; see the notes after them.", "values": {"gap_slope_with_pressure_meV_per_GPa": -9.6, "gap_slope_with_log_volume_eV": 2.12, "least_direct_gap_slope_with_log_volume_eV": null, "log_moment_slope_with_log_volume": 1.41, "hydrostatic_bulk_modulus_GPa": 221}, "structure": {"cell": {"a": 4.535, "c": 8.787}, "sites": [["Co", "2a", 0, 0, 0], ["Cr", "2a", 0, 0, 0.3312], ["W", "2a", 0, 0, 0.6637], ["O", "4c", 0.1922, 0.1922, 0.8307], ["O", "4c", 0.1971, 0.1971, 0.1628], ["O", "4c", 0.2006, 0.2006, 0.5061]], "relaxed_in": "r²SCAN+U (U = 2.3 eV on Co, 1 eV on Cr and 3 eV on W)", "starting_structure": "a calculated one from the Alexandria database"}, "ground_state": {"method": "r²SCAN+U", "program": "dft", "energy_above_hull_meV_per_atom": 50, "band_gap_eV": 1.2, "band_gap_with_spin_orbit_eV": 1.2, "magnetic_order": "antiferromagnetic"}, "notes_on_the_results": {"notes": ["With 2% less and more volume (steps of 0.02 in ln V), and the shape and atoms relaxed, in the same magnetic order, the pressure changes by +4.64 and −4.22 GPa, which is a bulk modulus of 221 GPa. Each 1% of volume changes a by 0.37% and c by 0.25%.", "The r²SCAN+U gap changes by −46 meV when squeezed and by +39 meV when stretched, so dE/d ln V is 2.12 eV and dE/dP is −9.6 meV per GPa.", "The least direct gap changes by −42 meV when squeezed and by +29 meV when stretched. Those make no single slope. The squeezed side alone gives a dE/d ln V of 2.10 eV and the stretched side 1.47, and neither counts as a result.", "The integral of the spin density's size, which is 0.43 μB per atom, changes by −3.01% when squeezed and by +2.61% when stretched, so d ln m/d ln V is 1.41."]}, "run_times": {"this_property": ["r²SCAN+U relaxation in a fixed cell, 6 runs (18 atoms, 192 k-points, spin-polarised): from 44 s (2 steps) to 1.7 min (5 steps) on 16 vCPUs (AMD EPYC), summing to 7.0 min.", "r²SCAN+U single point with band energies, 3 runs (18 atoms, 192 k-points, bands at 64 k-points, spin-polarised): 36 to 41 s each on 16 vCPUs (AMD EPYC), summing to 1.9 min.", "Together these used 2.4 vCPU-hours."]}}